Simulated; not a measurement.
{"formula": "HfSnS3", "space_group": "Pnma", "property": "point defect", "of": {"defect": "N on S's site", "site": ["S", "4c", 0.0142, 0.25, 0.8933]}, "method": {"name": "HSE06 supercell at one k-point, with the atoms held where r²SCAN+rVV10 left them after a search in PBEsol, and corrected for its size", "program": "VASP 6.6.1, with our DFT code for the band gap and the permittivities, and pydefect 0.10.1 for the correction"}, "notes": ["Only the nearest neighbours are listed, so longer bonds may be left out.", "A shallow level's depth isn't the hybrid's own, since the model takes its mass and permittivity from the study in r²SCAN.", "The remaining notes are on the crystal's structure and ground state.", "The gap in r²SCAN+rVV10 is typically 20 to 30% too narrow, by our tests."], "caution": "Some of these results are doubtful; see the notes after them.", "structure": {"cell": {"a": 9.232, "b": 3.694, "c": 13.888}, "sites": [["Hf", "4c", 0.1604, 0.25, 0.0498], ["Sn", "4c", 0.0439, 0.25, 0.6712], ["S", "4c", 0.0142, 0.25, 0.8933], ["S", "4c", 0.1723, 0.25, 0.4942], ["S", "4c", 0.2691, 0.25, 0.2158]], "relaxed_in": "r²SCAN+rVV10", "starting_structure": "a measured one from the Crystallography Open Database"}, "values": {"host_band_gap_eV": 1.67, "stable_charges": [0, -1], "transition_levels": [{"charges": "0/-1", "above_valence_band_eV": 0.02, "below_conduction_band_eV": 1.65, "kind": "shallow acceptor"}]}, "ground_state": {"method": "r²SCAN+rVV10", "program": "our DFT code", "energy_above_hull_meV_per_atom": 0, "magnetic_order": "none"}, "notes_on_the_results": {"notes": ["Charges from +1 to −1 were calculated, in a supercell of 60 atoms whose images lie 9.9 Å apart. There, at one mean-value k-point, away from Γ, VASP relaxed twelve defect structures with PBEsol, and then, with r²SCAN+rVV10, the best at each charge that the defect held. A relaxation stops, often at its first step in the second functional, once it is predicted to gain under 4 meV more in the first or 8 meV in the second, and that gain is counted. One that runs out of steps may have up to 50 meV left. The size correction (after Kumagai and Oba) uses a static permittivity of 15 to 28 by axis. Of three sites it is on the one that is lowest at a charge of −1, by 0.61 and 0.96 eV in PBEsol. Its other charges were started only there, and on another site its levels may differ.", "VASP then ran HSE06 on two of the defect's structures and on the perfect cell, with the atoms held. Those are the states that were stable in r²SCAN or might become so, and the hybrid hasn't tested any other charge. The valence-band top is the perfect cell's highest level, moved by r²SCAN's step from its k-point to the true top, and the gap of 1.7 eV is HSE06's by our DFT code. These values leave out spin–orbit coupling, which hardly changes the ground state's gap.", "As the Fermi level rises through the gap, the defect's charge goes from 0 to −1. (0/−1) is shallow: no deeper state of its hole was found, and a hydrogen-like model with a calculated band mass of 0.63 free-electron masses binds it by roughly 0.021 eV. No positive state was found to be stable in the gap.", "Counting from the valence-band top, the study from r²SCAN+rVV10's energies, in the same gap, has (0/−1) shallow, about 0.021 eV from the valence-band top by a hydrogen-like model.", "At a charge of −1, it has 3 Hf at 2.05 Å, where S had 3 Hf at 2.57 Å and 1 Sn at 3.10 Å (of which 1 Sn is now 3.89 Å away), and lies 0.6 Å off the site.", "In HSE06 some of the charge is in a band at a charge of 0, so that state is left out.", "These further numbers aren't settled. A state at a charge of 0 isn't counted, since some of the charge is in a band. If it is counted, then by HSE06's own states, at 0 and −1, (0/−1) lies 0.05 eV above the valence-band top. The energy of so spread a hole depends on the cell. At its one k-point, the perfect crystal's highest filled level lies 0.26 eV below the valence-band top, and the hole gains up to 0.09 eV by exchange with itself."], "on_the_method": {"known_error": "Only two deep acceptors' levels were checked, which were 0.06 and 0.13 eV deeper than measured."}}, "run_times": {"this_property": ["Our DFT code, r²SCAN single point, 2 runs (20 atoms): 7 s (20 k-points) and 30 s (84 k-points) on 4 vCPUs (AMD EPYC).", "Our DFT code, r²SCAN single point with band energies, 2 runs (20 atoms, 20 k-points): 11 s (bands at 20 k-points) and 14 s (bands at 92 k-points) on 16 vCPUs (AMD EPYC).", "Our DFT code, HSE06 single point with band energies (20 atoms, 32 k-points, bands at 4 k-points): 3.8 min on 32 vCPUs (AMD EPYC).", "Our DFT code, r²SCAN single point with band energies (20 atoms, 48 k-points, bands at 4 k-points): 32 s on 4 vCPUs (AMD EPYC).", "Our DFT code, r²SCAN DFPT Γ-point phonons, permittivity and Born charges with their ground state (20 atoms, 60 k-points, further k-points of its own for the field's response): 3.5 min on 16 vCPUs (AMD EPYC).", "pydefect, finite-size charge corrections, 13 runs: 2 to 3 s each on 4 vCPUs, summing to 28 s.", "Its runs, timed or not, include those on the perfect crystal, and the semilocal search for the defect's structures."]}}